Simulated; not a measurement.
{"title": "Cl* + H* → HCl(g), at two bonded surface atoms (Ga–Cl and N–H) on GaN(10-10)", "sort": "recombinative desorption", "process": "epitaxy on GaN from the vapour, or its doping, pretreatment or contamination", "equation": "Cl* + H* → HCl(g)", "surface": "GaN(10-10): the unreconstructed m-plane. It is clean but for the reacting site. The site is two bonded surface atoms (Ga and N), of which the first bears Cl and the second H. In the equation, * marks a group on the surface.", "series": [{"series": "recombinative desorption, as the reaction changes (crystal: GaN; face: (10-10); cover of the other sites: none; site: two bonded surface atoms)", "what_changes": "the reaction", "here": "Cl* + H* → HCl(g), at two bonded surface atoms (Ga–Cl and N–H)"}, {"series": "recombinative desorption, as the crystal changes (reaction: Cl* + H* → HCl(g); face: (10-10); cover of the other sites: none; site: two bonded surface atoms)", "what_changes": "the crystal", "here": "GaN, at two bonded surface atoms (Ga–Cl and N–H)"}, {"series": "recombinative desorption, as the face changes (reaction: Cl* + H* → HCl(g); crystal: GaN; cover of the other sites: none; at two bonded surface atoms (Ga–Cl and N–H))", "what_changes": "the face", "here": "(10-10)"}, {"series": "recombinative desorption, as the site changes (reaction: Cl* + H* → HCl(g); crystal: GaN; face: (10-10); cover of the other sites: none)", "what_changes": "the site", "here": "at two bonded surface atoms (Ga–Cl and N–H)"}], "method": {"slab": "The slab has 6 atomic layers, and was built at the bulk's r²SCAN+rVV10 lattice constants. Its lowest two layers are held, as is the underside's ending of H. The top's reconstruction and cover were chosen, and weren't tested against others. For this record DFT relaxed all but the 48 held atoms of the slab's 114 (Ga₄₈N₄₈H₁₇Cl), in a periodic cell of 12.71 by 10.35 Å at 90° (1.32 nm²) that is 22.5 Å high.", "dft": "Plane-wave PAW DFT in our DFT code, with a cutoff of 510 eV (around which the plane waves fade out), a 2×2 mesh of k-points shifted from Γ by 0.5 and 0.5 of a step, Gaussian smearing of 0.02 eV and a dipole correction. Each gas is one molecule in a box, at the same cutoff. Structures were converged on r²SCAN+rVV10's own forces, to 0.03 eV/Å unless a doubt says otherwise, by our optimiser, in which a learned potential only chooses the next point. Each energy is then a single point with a search for lower electronic states, magnetic ones included. The values in HSE06-D3(BJ), rev-vdW-DF2, RPBE and ωB97M-V are such single points on r²SCAN+rVV10's structures, and not those methods' own minima or saddles. RPBE has no dispersion term, so can put a state that dispersion binds, as it does a large adsorbed molecule, far too high.", "search": "Paths were searched with the potential PET-MAD (PET-MAD-S 1.6, learned from r²SCAN without spin), with D3(BJ) added. From 1 choice of reacting atoms it relaxed 80 poses with the bonds half made, tried to climb from 1 of them to saddles, and drove the bonds from 10 other starts, and found 10 paths, repeats included. One of the lowest paths was then tried in DFT. A lower path, or another reaction altogether, may exist.", "zero_point_terms": "They are harmonic, from the vibrations of 8 atoms at and around the reacting bonds, with all the others held. Each is for r²SCAN+rVV10's own states, and needn't suit a method whose value is between others.", "warnings": "The optimiser's points go through the program's interface for dynamics, which can warn of a trajectory's energy whenever the search jumps to an unrelated structure. A real change of electronic state at a given structure shows against its single point, and is then listed as a doubt."}, "known_errors": ["This sort of step missed our check against measurements. Against 6 measured barriers to the desorption of H₂ from Si, Ge and diamond, and of HCl and HBr from Ge, with zero-point terms added and the lowest of our mechanisms for each, r²SCAN+rVV10 was off by 0.33 eV on average (15% of their mean size), and too high in 4. On the same structures the error was 0.34 eV (15%) in HSE06-D3(BJ), 0.43 eV (19%) in rev-vdW-DF2, 0.49 eV (21%) in RPBE. Of 8 differences over 0.3 eV between those cases, r²SCAN+rVV10 had the right sign in 8, and was off by 0.63 eV (39%) on average. Most of the references rest on desorption peaks with an assumed prefactor, and are uncertain by about 15%. The largest misses, on diamond, are each for one mechanism. ", "In 94 random steps of this kind, a second search with two to four times the tries found a path more than 0.1 eV lower, or one with no barrier, in 6, where barriers averaged 1.0 eV. Six slower ones hadn't ended, and neither search can find a mechanism that wasn't among its routes.", "On our structures, mostly of non-metals, VASP's single points repeated 133 of r²SCAN+rVV10's barriers to 0.008 eV on average (1% of their mean size), and 159 reaction energies to 0.012 eV (1%). A finer k-mesh moved such values by under 0.01 eV on average (under 1%), and by 0.17 eV at most.", "Energies are electronic ones, extrapolated to no smearing, with no zero-point, thermal or entropy terms and no spin–orbit coupling. They hold for this slab and coverage, and the slab's size wasn't varied for this case."], "reacting_bonds": {"site_and_mechanism": "the two groups join and leave", "bonds_to_form": ["Cl114–H113"], "bonds_to_break": ["N6–H113"], "bonds_free_to_break_or_stay": ["Ga2–Cl114"]}, "outcome": "No saddle was found. The atoms were dragged into the product's bonding, and fell out of it when they were let go. So as far as it was followed, the step needs only the rise to the products apart. The rest of the way to the gas wasn't calculated.", "values": [{"quantity": "rise with no saddle", "definition": "The energy of the products apart less that of the surface before the step. r²SCAN+rVV10 found no saddle on the way. The other methods didn't test for one.", "eV": {"r²SCAN+rVV10": 3.18, "HSE06-D3(BJ)": 3.26, "rev-vdW-DF2": 2.89, "RPBE": 2.52, "ωB97M-V": 3.22}, "agreement": "The slab's 4 methods with dispersion span 0.37 eV, or 12% of r²SCAN+rVV10's value.", "zero_point_term_to_add_eV": {"r²SCAN+rVV10": -0.17}}, {"quantity": "reaction energy", "definition": "The energy of the products apart less that of the surface before the step. It's negative where the step releases energy. The surface after is the lowest of 2 relaxed forms.", "eV": {"r²SCAN+rVV10": 3.18, "HSE06-D3(BJ)": 3.26, "rev-vdW-DF2": 2.89, "RPBE": 2.52, "ωB97M-V": 3.22}, "agreement": "The slab's 4 methods with dispersion agree on the sign, and span 0.37 eV, or 12% of r²SCAN+rVV10's value. RPBE, without dispersion, has the same sign as r²SCAN+rVV10.", "zero_point_term_to_add_eV": {"r²SCAN+rVV10": -0.17}}], "states": {"about": "All of these are r²SCAN+rVV10's, unless a key names another method. An atom's number is its place in the cell, and a bonded neighbour is any atom within about 1.3 times the sum of the covalent radii, which at a saddle can be a mere contact. Energies count from the surface before the step, with any arriving gas far away. Stiff vibrations are the harmonic ones above 1300 cm⁻¹, of the atoms around the reacting bonds alone. A slab's gap and edges are those of the whole thin slab at its k-points, surface states and underside included, so they aren't the material's own. Those points omit Γ, so they can overstate even the slab's gap, and serve only to compare states. Where a molecule has no bound empty level, its LUMO is a state of its box. The dipole is the whole cell's, and is positive where its positive end is on top.", "in_order": [{"state": "the surface before the step", "is": "a minimum", "energy_eV": 0.0, "lengths_Å": {"Cl114–H113": 2.94, "N6–H113": 1.02, "Ga2–Cl114": 2.17}, "stiff_vibrations_per_cm": [3446], "bonded_neighbours_Å": {"Ga2": "N22 1.94, N23 1.94, N6 1.95, Cl114 2.17", "N6": "H113 1.02, Ga27 1.94, Ga26 1.94, Ga2 1.95", "H113": "N6 1.02", "Cl114": "Ga2 2.17"}, "bader_charges_e": {"Ga2": 1.69, "N6": -1.49, "H113": 0.38, "Cl114": -0.64}, "gap_eV": {"r²SCAN+rVV10": 2.65, "HSE06-D3(BJ)": 3.49}, "band_edges_from_the_vacuum_eV": {"r²SCAN+rVV10": {"highest_filled": -6.19, "lowest_empty": -3.54}, "HSE06-D3(BJ)": {"highest_filled": -6.63, "lowest_empty": -3.14}}, "dipole_e_Å": -0.11}, {"state": "the path's start", "is": "a minimum", "energy_eV": 0.0, "lengths_Å": {"Cl114–H113": 2.94, "N6–H113": 1.02, "Ga2–Cl114": 2.17}}, {"state": "the path's end", "is": "no minimum, but the point to which the atoms were dragged", "energy_eV": 2.97, "lengths_Å": {"Cl114–H113": 1.28, "N6–H113": 3.1, "Ga2–Cl114": 3.97}}, {"state": "the surface after the step", "is": "a minimum", "bonded_neighbours_Å": {"Ga2": "N6 1.81, N22 1.90, N23 1.90", "N6": "Ga2 1.81, Ga26 1.88, Ga27 1.88"}, "bader_charges_e": {"Ga2": 1.55, "N6": -1.59}, "gap_eV": {"r²SCAN+rVV10": 2.66, "HSE06-D3(BJ)": 3.49}, "band_edges_from_the_vacuum_eV": {"r²SCAN+rVV10": {"highest_filled": -5.93, "lowest_empty": -3.26}, "HSE06-D3(BJ)": {"highest_filled": -6.32, "lowest_empty": -2.84}}, "dipole_e_Å": 0.14}, {"state": "the leaving gas", "is": "a molecule of HCl", "lengths_Å": {"Cl114–H113": 1.28}, "stiff_vibrations_per_cm": [2971], "bonded_neighbours_Å": {"H113": "Cl114 1.28", "Cl114": "H113 1.28"}, "bader_charges_e": {"H113": 0.29, "Cl114": -0.29}, "homo_lumo_gap_eV": {"r²SCAN+rVV10": 7.77, "HSE06-D3(BJ)": 8.29}}]}, "structures": {"about": "Positions in Å of the reacting groups and the atoms that hold them, with the vacuum along +z. The slab is periodic in its plane, so two bonded atoms may be printed a cell apart. The minima and saddles are r²SCAN+rVV10's.", "the path's start": "Ga2 4.77 2.55 13.94; N6 4.77 4.50 13.85; N22 3.19 1.92 12.99; N23 6.34 1.92 12.99; Ga26 3.13 5.13 13.02; Ga27 6.40 5.13 13.02; H113 4.77 4.78 14.83; Cl114 4.77 2.10 16.06", "the surface after the step": "Ga2 4.77 2.72 13.64; N6 4.77 4.51 13.89; N22 3.18 1.90 13.00; N23 6.35 1.90 13.00; Ga26 3.18 5.13 13.09; Ga27 6.35 5.13 13.09"}, "run_times": ["relaxations with the learned potential PET-MAD and D3(BJ) (114 atoms): 39 s on 8 vCPUs (AMD EPYC).", "search for the step's paths with the learned potential PET-MAD and D3(BJ) (114 atoms): 894 s on 16 vCPUs (Intel Xeon).", "r²SCAN+rVV10 relaxation in our DFT code, with the learned potential PET-MAD choosing the steps, 3 runs (112 to 114 atoms): 64 to 95 s each on 16 vCPUs (AMD EPYC, Intel Xeon).", "r²SCAN+rVV10 single point in our DFT code, with a search for lower electronic states, 6 runs (112 to 114 atoms): 89 to 537 s each on 16 vCPUs (AMD EPYC, Intel Xeon).", "r²SCAN+rVV10 search for saddles and their ends in our DFT code, with the learned potential PET-MAD choosing the steps (114 atoms): 1,489 s on 16 vCPUs (Intel Xeon).", "r²SCAN+rVV10 relaxation of a molecule in our DFT code, with the learned potential PET-MAD choosing the steps (2 atoms): 24 s on 8 vCPUs (Intel Xeon).", "r²SCAN+rVV10 single point of a molecule in our DFT code, with a search for lower electronic states (2 atoms): 30 s on 8 vCPUs (Intel Xeon).", "rev-vdW-DF2 single point of a molecule in our DFT code, with a search for lower electronic states (2 atoms): 68 s on 8 vCPUs (Intel Xeon).", "RPBE single point of a molecule in our DFT code, with a search for lower electronic states (2 atoms): 53 s on 8 vCPUs (Intel Xeon).", "HSE06-D3(BJ) single point of a molecule in our DFT code, with a search for lower electronic states (2 atoms): 17 s on 8 vCPUs (Intel Xeon).", "ωB97M-V single point of a molecule in our DFT code, with a search for lower electronic states (2 atoms): 136 s on 8 vCPUs (Intel Xeon).", "rev-vdW-DF2 single point in our DFT code, with a search for lower electronic states, 2 runs (112 to 114 atoms): 70 to 84 s each on 16 vCPUs (AMD EPYC).", "RPBE single point in our DFT code, with a search for lower electronic states, 2 runs (112 to 114 atoms): 94 to 144 s each on 16 vCPUs (Intel Xeon).", "HSE06-D3(BJ) single point in our DFT code, with a search for lower electronic states, 2 runs (112 to 114 atoms): 814 to 885 s each on 16 vCPUs (AMD EPYC, Intel Xeon).", "ωB97M-V single point in our DFT code, with a search for lower electronic states, 2 runs (112 to 114 atoms): 2,075 to 2,162 s each on 16 vCPUs (AMD EPYC).", "r²SCAN+rVV10 force constants by finite differences in our DFT code, 2 runs (112 to 114 atoms): 440 to 1,165 s each on 16 vCPUs (AMD EPYC).", "r²SCAN+rVV10 force constants by finite differences in our DFT code (2 atoms): 113 s on 8 vCPUs (Intel Xeon)."]}